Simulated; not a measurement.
{"formula": "EuAuIn", "space_group": "Pnma", "property": "electric field gradients and quadrupole couplings", "method": {"name": "r²SCAN", "program": "dft", "known_error": "These runs use the DFT code's usual PAW data, as the ground state did."}, "notes": ["The gradients are for atoms at rest. Vzz is the tensor's principal value of largest size. A coupling is the size of eQVzz/h, for the isotope's tabulated quadrupole moment Q (Stone, IAEA, INDC(NDS)-0833, 2021).", "Spin–orbit coupling is left out, which can move the gradients at and beside Eu, Au and In. In our tests it moved some heavy elements' by next to nothing, and Bi's in Bi₂Se₃ by over half.", "We haven't compared a gradient at Eu with measurement, so the known error doesn't cover it.", "The gradients are those of the magnetic state, whose order, uneven filling of the orbitals or slight distortion can give a site a gradient or an asymmetry that the structure's symmetry forbids. Where it makes a site's atoms differ, the largest is given. An NQR line leaves out the hyperfine field of that order, which would split it.", "The remaining notes are on the crystal's structure and ground state.", "r²SCAN puts Eu's filled 4f levels too high, which narrows the gap of a compound of divalent Eu or closes it, and its volume can be 5% too small.", "r²SCAN can choose the wrong magnetic order in a metal."], "caution": "Some of these results are doubtful; see the notes after them.", "values": {"sites": {"Eu": {"Vzz_1e21_V_per_m2": 6.22, "asymmetry": 0.07, "isotope": "151Eu", "quadrupole_coupling_size_MHz": 136, "highest_NQR_line_MHz": 40.7}, "Au": {"Vzz_1e21_V_per_m2": 22.7, "asymmetry": 0.21, "Vzz_axis": "at 75° to its shortest bond (to In)", "isotope": "197Au", "quadrupole_coupling_size_MHz": 300, "highest_NQR_line_MHz": 151}, "In": {"Vzz_1e21_V_per_m2": 8.04, "asymmetry": 0.6, "isotope": "115In", "quadrupole_coupling_size_MHz": 150, "highest_NQR_line_MHz": 24.3}}}, "structure": {"cell": {"a": 7.581, "b": 4.747, "c": 8.362}, "sites": [["Eu", "4c", 0.0221, 0.25, 0.1888], ["Au", "4c", 0.2796, 0.25, 0.8904], ["In", "4c", 0.1636, 0.25, 0.5693]], "relaxed_in": "r²SCAN", "starting_structure": "a measured one from the Crystallography Open Database"}, "ground_state": {"method": "r²SCAN", "program": "dft", "energy_above_hull_meV_per_atom": 0, "magnetic_order": "antiferromagnetic", "kind_of_order_is_decided_in_this_method": false}, "notes_on_the_results": {"notes": ["By Löwdin's projections in the DFT code, Au's d orbitals hold 9.60 electrons, and dxy + dx²−y² − (dxz + dyz)/2 − dz² is −0.01, with z along the axis of Vzz. These counts move charge from anions to cations, so they compare only between sites with like neighbours, and to about 0.03 electron. A positive imbalance makes Vzz more positive, but uneven p orbitals, which aren't counted, often outweigh it.", "The gradient at Au is less sure than the known error says. Those of linear gold(I) were 11 to 38% too small, and those of square-planar gold(III) up to 1.9 mm/s off, most of all where the measured one is near zero.", "At Eu and In, a coarser mesh of k-points may change the gradient by up to a quarter, or by 0.04 × 10²¹ V/m² where it is small.", "The remaining notes are on the crystal's structure and ground state.", "The magnetic order is undecided, since the lowest states are too close to rank with confidence.", "In its magnetic order, a distortion strains the crystal by up to 0.2%, which is averaged out in the structure that is given.", "Spin–orbit coupling takes the ground state's density of states at the Fermi level from 0.60 to 0.88 per eV per atom. So large a change may come from a sharp peak, and is then unreliable."]}, "run_times": {"this_property": ["r²SCAN single point with electric field gradients (24 atoms, 336 k-points, spin-polarised): 6.4 min on 16 vCPUs (Intel Xeon).", "r²SCAN single point with electric field gradients on a coarser k-mesh as a check (24 atoms, 144 k-points, spin-polarised): 3.0 min on 16 vCPUs (Intel Xeon).", "r²SCAN single point (24 atoms, 160 k-points, spin-polarised): 2.2 min on 16 vCPUs (AMD EPYC).", "Together these used 3.1 vCPU-hours."]}}